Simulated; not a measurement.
{"formula": "SrIn3Al", "space_group": "I4mm", "property": "relaxed structure and formation energy", "method": {"name": "r²SCAN", "program": "dft", "known_error": "On alloys and other crystals with few anions or none in our tests, it missed measured formation enthalpies by 0.05 eV per atom and volumes by 1.5% on average. Its competing phases and elements may have used any of our builds. Put on one zero, their energies agreed within 0.13 meV per atom in nine of ten, but about one magnetic run in fifty ended in another state."}, "notes": ["A learned potential took the relaxation's first steps, and DFT finished it. No distortion of lower symmetry was looked for, except any that an order of spins or orbitals brings, so the crystal may be unstable against one.", "The hull is built from a list of measured and predicted phases of these elements, in the same method. Most of those were relaxed by a learned potential and then loosely by DFT, which in a few left the potential's cell as it was.", "The states at the Fermi level are averaged over about 0.1 eV.", "A label such as In1 counts that element's sites, in the structure's order.", "The formation energy is relative to fcc Sr (ferromagnetic in r²SCAN, unlike the real metal; the moments lower that metal by about 8 meV per Sr atom), tetragonal In and fcc Al.", "Our list of phases has no other structure of this formula, so none was compared."], "structure": {"cell": {"a": 4.814, "c": 11.73}, "sites": [["Sr", "2a", 0, 0, 0], ["In", "2a", 0, 0, 0.3924], ["In", "4b", 0, 0.5, 0.2452], ["Al", "2a", 0, 0, 0.6194]], "relaxed_in": "r²SCAN", "before_relaxation": {"source": "a calculated one from the Alexandria database", "space_group": "I4mm", "cell": {"a": 4.83, "c": 11.888}, "sites": [["Sr", "2a", 0, 0, 0], ["In", "2a", 0, 0, 0.3932], ["In", "4b", 0, 0.5, 0.2446], ["Al", "2a", 0, 0, 0.6196]]}}, "values": {"formation_energy_eV_per_atom": -0.366, "energy_above_hull_meV_per_atom": 24, "cohesive_energy_eV_per_atom": 2.88, "band_gap_eV": 0.0, "states_at_fermi_level_per_eV_per_atom": 0.19, "unenhanced_sommerfeld_coefficient_mJ_per_K2_per_mol_of_atoms": 0.44, "density_g_per_cm3": 5.61, "volume_Å3_per_atom": 27.18, "magnetic_order": "none", "dimensions_of_bonding": 3, "is_polar": true, "nearest_neighbours_Å": {"In–Al": 2.66, "Sr–In": 3.63}, "neighbours": {"Sr": "12 In (4 at 3.63, 4 at 3.75 and 4 at 3.84 Å) and 4 Al at 3.68 Å", "In1": "1 Al at 2.66 Å, 4 In at 2.96 Å and 4 Sr at 3.63 Å", "In2": "2 Al at 2.82 Å, 6 In (2 at 2.96 and 4 at 3.40 Å) and 4 Sr (2 at 3.75 and 2 at 3.84 Å) [distorted cuboctahedron]", "Al": "5 In (1 at 2.66 and 4 at 2.82 Å) and 4 Sr at 3.68 Å"}, "lowest_mixture_of_other_formulas": [{"formula": "SrIn4", "space_group": "I4/mmm", "share_of_atoms": 0.5, "formation_energy_eV_per_atom": -0.407, "structure_is_from": "the Materials Project"}, {"formula": "SrIn2", "space_group": "P6_3/mmc", "share_of_atoms": 0.3, "formation_energy_eV_per_atom": -0.621, "structure_is_from": "the Materials Project"}, {"formula": "Al", "share_of_atoms": 0.2}], "energy_above_that_mixture_meV_per_atom": 24}, "notes_on_the_results": {"notes": ["No moments survive from a start with parallel spins.", "Its electrons could fill whole bands, but these overlap the next by at least 1.01 eV."]}, "run_times": {"relaxation_and_ground_state": ["The learned potential PET-MAD, first guess at the structure, which DFT may not use (5 atoms): 11 s on 4 vCPUs (AMD EPYC).", "r²SCAN single point, 4 runs (5 atoms): from 6 s (243 k-points, light settings) to 8 s (75 k-points, spin-polarised) on 4 vCPUs (AMD EPYC), summing to 28 s.", "r²SCAN relaxation, 2 runs (5 atoms, 5 steps): 10 s (288 k-points) and 17 s (600 k-points) on 4 vCPUs (AMD EPYC).", "r²SCAN single point with band energies (5 atoms, 400 k-points, bands at 153 k-points): 16 s on 4 vCPUs (AMD EPYC).", "Together these used 5.5 vCPU-minutes."]}}